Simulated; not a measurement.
{"formula": "NbN", "space_group": "P-6m2", "property": "plasma frequency and Fermi velocity", "method": {"name": "r²SCAN", "program": "The DFT code and BoltzTraP2 26.3.1", "known_error": "In our tests on 28 metals, its plasma frequencies missed the measured ones by 13% in the median and were mostly too high, most of all in the magnets Fe and FeSn, at 1.7 and 2.6 times the measured."}, "notes": ["BoltzTraP2 interpolated the bands from 624 irreducible k-points. The sums over the Fermi surface are at 300 K, without spin–orbit coupling. The plasma frequency is Drude's, unscreened. All electrons are taken to have one mean free path λ, which isn't calculated. Correlations that make electrons heavier are left out.", "The remaining notes are on the crystal's structure and ground state.", "A real form can lie above another if it is made at high pressure or temperature. DFT can also misrank two forms, as r²SCAN puts rutile above anatase, and hcp Co above bcc."], "caution": "Some of these results are doubtful; see the notes after them.", "values": {"plasma_frequency_eV": 1.32, "rms_fermi_velocity_1e5_m_per_s": 2.94, "resistivity_times_mean_free_path_1e-16_ohm_m2": 88.4, "lowest_plasma_frequency_eV": 1.13, "highest_plasma_frequency_eV": 1.41, "resistivity_times_mean_free_path_along_best_axis_1e-16_ohm_m2": 78.8, "resistivity_times_mean_free_path_along_worst_axis_1e-16_ohm_m2": 117}, "measured": ["Measured on NbN (Fm-3m): plasma energy 7.17 eV (film, 295 K, Drude-Lorentz fit to published optical spectra).", "Measured on NbN (Fm-3m): plasma energy 9.15 eV (film, Drude-Lorentz fit to a published dielectric function)."], "structure": {"cell": {"a": 2.953, "c": 2.877}, "sites": [["Nb", "1a", 0, 0, 0], ["N", "1d", "1/3", "2/3", 0.5]], "relaxed_in": "r²SCAN", "starting_structure": "a calculated one from the Materials Project"}, "ground_state": {"method": "r²SCAN", "program": "dft", "energy_above_hull_meV_per_atom": 6, "magnetic_order": "none"}, "notes_on_the_results": {"notes": ["The plasma frequency is 1.41 eV in the ab plane and 1.13 along c, with a root mean square of 1.32.", "The resistivity times λ is 78.8 × 10⁻¹⁶ Ω m² in the ab plane and 117 along c, with a harmonic mean of 88.4.", "In this method it has few carriers, whose number rests on a slight overlap of the bands, so these figures are only rough.", "The remaining notes are on the crystal's structure and ground state.", "The crystal lies 6 meV per atom above another structure of this formula, one built by analogy with a form of TaN, in space group P-62m."]}, "run_times": {"this_property": ["r²SCAN single point with band energies, 3 runs (2 atoms, 2,366 k-points): from 4 s (bands at 320 k-points) to 12 s (bands at 624 k-points) on 4 vCPUs (AMD EPYC), summing to 21 s.", "BoltzTraP2, band interpolation and Boltzmann transport, 2 runs (2 atoms, 2 bands): 5 s (270 irreducible k-points) and 7 s (624 irreducible k-points) on 4 vCPUs (AMD EPYC).", "Together these used 2.2 vCPU-minutes."]}}